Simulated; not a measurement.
{"formula": "La4GeSe3", "space_group": "I4/mmm", "property": "surface energy and work function", "of": {"face": "(0 0 1)", "terminations": ["La2Se2, with La2GeSe at 3.07 Å beneath it as cut", "La2GeSe, with La2Se2 at 3.07 Å beneath it as cut"]}, "method": {"name": "r²SCAN+rVV10 on a slab", "program": "dft", "known_error": "In our r²SCAN tests, work functions were 0.2 eV too low on average and up to 0.7 (37 faces of 16 crystals), and five elements' mean surface energies within 21% of measurement; compounds' are untested."}, "notes": ["The surface stress is rough: in our test on one face of a metal, it went from 0.8 to 1.9 N/m with the mesh and the thickness.", "The cut breaks 8.0 La–Se (3.07 to 3.13 Å) and 2.7 La–Ge (3.02 Å) bonds per nm², for the two new faces together.", "The slab's two sides differ, so its energy and stress are their means, and any pair of numbers is in the order of the terminations.", "The slab is bare and stoichiometric. A learned potential (PET-OMat) chose its cut and starting positions, from which r²SCAN+rVV10 relaxed it, with its middle held. A reconstruction may have been missed, and no other thickness was tried."], "values": {"mean_surface_energy_J_per_m2": 0.78, "work_function_eV": [2.41, 2.94], "mean_tensile_surface_stress_averaged_over_directions_N_per_m": 1.1, "outer_atoms_move_out_from_slab_middle_A": [{"La": {"least": -0.26, "greatest": -0.12}, "Se": 0.11}, {"Se": 0.06, "La": -0.09, "Ge": -0.03}]}, "structure": {"cell": {"a": 6.123, "c": 12.289}, "sites": [["La", "4c", 0, 0.5, 0], ["La", "4e", 0, 0, 0.2456], ["Ge", "2a", 0, 0, 0], ["Se", "2b", 0, 0, 0.5], ["Se", "4d", 0, 0.5, 0.25]], "relaxed_in": "r²SCAN+rVV10", "starting_structure": "a calculated one from the Alexandria database", "slab": {"atoms": 24, "thickness_A": 18.4, "surface_cell": {"a": 6.12, "b": 6.12, "gamma": 90.0}}}, "ground_state": {"method": "r²SCAN+rVV10", "program": "dft", "energy_above_hull_meV_per_atom": 0, "magnetic_order": "none"}, "run_times": {"this_property": ["The learned potential PET-OMat, first guess at the structure, which DFT may not use (8 atoms): 8 s on 4 vCPUs (Intel Xeon).", "The learned potential PET-OMat, screening and relaxations of candidate slabs, 3 runs (at most 112 atoms): from 21 s (1 face) to 93 s (12 faces) on 16 vCPUs, summing to 2.4 min.", "r²SCAN+rVV10 relaxation in a fixed cell, 4 runs (cell with vacuum): from 39 s (24 atoms, 36 k-points, 5 steps) to 93 s (48 atoms, 18 k-points, 5 steps) on 16 vCPUs, summing to 4.0 min.", "r²SCAN+rVV10 single point, 8 runs: from 27 s (8 atoms, 891 k-points) to 3.0 min (48 atoms, 36 k-points, cell with vacuum) on 16 vCPUs (Intel Xeon), summing to 9.7 min.", "Together these used 4.3 vCPU-hours.", "These runs were for 4 cuts of its faces together."]}}